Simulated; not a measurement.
{"material": "amorphous SiO₂/largely crystalline HfO₂ with an oxide layer of 50% Ge and 50% Ho", "family": "dipole layers between amorphous silica and largely crystalline hafnia", "design": {"dopant": "Ho", "codopant": "Ge", "share": 50}, "added_cations_1e14_per_cm2": {"Ge": 3.63, "Ho": 3.63}, "method": "Learned potentials made this structure. NEP89 quenched the two films, and PET-MAD relaxed them, and then, with every mass set to 25 u, melted the middle of the stack at 5000 K, held it at 3200 K for 4.5 ps, cooled it to 1400 K in 9 ps and then to 100 K, and relaxed it. r²SCAN in our DFT code at 500 eV (PAW, Γ point, dipole correction) then relaxed it for up to 12 steps, towards 0.12 eV/Å. Atoms tagged 0 stayed where the potentials put them, and those tagged 2 moved as one body. The undoped stacks' and crystalline oxides' values were calculated beforehand in our DFT code, with the same PAW files. A threshold shift is the vacuum step of a blank, which is the same stack with a layer of HfO₂, less this stack's. The learned potential is poor for open 4f shells, so it melted Y in place of Ho, and only the DFT relaxation tells the two apart. There Ho is trivalent, with its 4f electrons held in the core, so their levels are left out of the gap.", "check_against_measurements": "This method missed its check: for six elements, differences between mean shifts were 0.32 V off, where 0.25 was allowed and predicting no change gives 0.44. That supports a large change's direction, and not its size. The other quantities are unchecked. No measured shift was compared for Ge. No measured shift was compared for Ho.", "limits": "There is no silicon channel, gate metal or fixed charge, and the layer was put at the interface by hand. The potentials have no explicit long-range electrostatics. PET-MAD's energies favour large dipoles more than r²SCAN's do, so it probably exaggerates differences between layers. The slab's free faces can set its gap. The melt's height is fixed by an assumed volume for each oxide, which the added thickness mostly repeats.", "note": "This is one small glass. Its step scatters from glass to glass by 0.6 to 1.2 V, depending on the layer, so only the mean of many is a prediction. A state's shares are as our DFT code divides it among the atoms, and another division would give other shares.", "caution": "Some of these results are doubtful; see the notes after them.", "zero_of_the_shifts": "The blank only adds HfO₂ to HfO₂, which should shift nothing, yet its vacuum step lies 0.26 ± 0.05 V from that of the stack with no layer, for an unknown cause. So the zero of these shifts is unsure by about that much, and those from the blank were mostly more negative than the measured ones. This layer's mean shift is negative from the blank and positive from the stack with no layer, so the calculation doesn't show which way it moves a threshold.", "threshold_shift_of_all_cells_V": {"mean": -0.225, "standard_error": 0.069, "cells": 126, "mean_from_the_stack_with_no_layer": 0.033}, "r2SCAN": {"vacuum_step_hafnia_less_silica_eV": -1.734, "slab_gap_eV": 4.298, "highest_filled_state_shares": {"O": 0.94, "Si": 0.0, "Hf": 0.05, "Ge": 0.0, "Ho": 0.01}, "lowest_empty_state_shares": {"O": 0.55, "Si": 0.04, "Hf": 0.29, "Ge": 0.09, "Ho": 0.03}, "threshold_shift_V": 0.967, "largest_force_left_eV_per_angstrom": 0.079, "dopants": {"Ge": {"effective_coordination_number": 4.04, "oxygen_bond_angstrom": 1.767, "share_of_its_oxygens_on_Si": 0.5, "share_of_its_oxygens_on_Hf": 0.14}, "Ho": {"effective_coordination_number": 4.47, "oxygen_bond_angstrom": 2.165, "share_of_its_oxygens_on_Si": 0.5, "share_of_its_oxygens_on_Hf": 0.5}}, "Si_O_Si_bridges": 39, "oxygens_on_one_Si": 18, "O_O_bonds": 0}, "structure_from_the_learned_potentials": {"cell_angstrom": [10.5, 10.5, 29.0], "elements": "O Si Si O O Si Si O O Si O O O O O O Si Si O O O O O Si O O O O O Si O O Si Si Si O O O O O Si O Si O O Si O Si O O O O O O Si Si Si O Si O Si O O O O O Si Si Si O O O O O Hf O O O O O Hf O Hf O Hf O O O O Hf O O O O O Hf O Hf Hf O Hf O O Hf Hf O O O O Hf O O Hf O O Hf Hf O Hf Hf O Hf Hf O O O Hf O O O O Hf O Hf O O Hf Hf O O O O O O Ge O O Ho O O O Ge O Ho O O O O O Ge Ho O Ge O O Ho", "tags": "1000100101101101111100110000111110100111001011001001100111001011001001112222122121212212112222211222212112121122122112121111112121122112221111111111111111111111111111", "positions_angstrom": [[1.718, 6.128, 10.237], [0.858, 0.258, 6.47], [0.683, 7.931, 6.122], [0.767, 7.976, 7.752], [8.822, 10.004, 11.812], [5.648, 7.048, 6.376], [1.409, 3.101, 6.535], [2.504, 7.428, 15.457], [6.904, 7.275, 5.324], [1.386, 8.967, 11.738], [0.063, 8.029, 11.773], [8.52, 2.298, 7.997], [4.744, 0.19, 11.179], [5.241, 2.853, 11.366], [2.857, 6.079, 7.842], [1.904, 9.041, 10.174], [0.94, 10.25, 16.526], [4.776, 1.572, 10.397], [8.166, 7.49, 11.134], [4.235, 6.971, 10.077], [10.346, 3.455, 6.277], [1.143, 9.414, 5.588], [2.408, 8.418, 12.88], [9.291, 8.692, 10.984], [4.306, 6.373, 5.72], [8.108, 4.556, 6.776], [7.948, 8.412, 7.409], [8.141, 2.042, 5.524], [0.887, 10.437, 12.239], [7.264, 2.397, 9.047], [9.852, 5.313, 11.181], [6.468, 10.286, 14.718], [2.512, 6.23, 16.556], [8.178, 8.204, 5.788], [5.471, 9.029, 14.62], [1.36, 10.481, 7.993], [1.685, 6.778, 5.594], [7.181, 5.347, 15.208], [6.494, 9.28, 9.412], [1.648, 9.633, 17.911], [8.206, 0.493, 6.078], [6.148, 6.028, 7.525], [9.9, 0.517, 12.536], [6.993, 0.261, 7.173], [5.757, 8.149, 13.251], [2.55, 8.729, 14.49], [1.627, 2.932, 8.122], [8.802, 3.104, 6.601], [9.894, 9.186, 9.552], [5.395, 8.51, 7.106], [6.852, 3.969, 9.027], [7.894, 2.29, 10.546], [5.546, 8.1, 15.944], [9.749, 0.4, 6.592], [2.838, 5.842, 6.248], [2.426, 3.179, 9.521], [8.441, 5.907, 10.738], [7.247, 5.069, 11.605], [6.639, 9.308, 7.841], [1.596, 1.596, 5.902], [0.962, 5.061, 11.207], [2.412, 4.269, 5.962], [7.287, 8.637, 18.196], [3.266, 1.855, 9.872], [9.667, 7.594, 5.598], [8.064, 9.692, 5.083], [3.164, 5.974, 9.439], [0.899, 9.18, 8.843], [7.376, 5.182, 8.093], [8.352, 5.945, 9.128], [1.31, 3.578, 10.64], [3.525, 4.38, 9.536], [4.711, 6.576, 22.106], [4.381, 8.325, 23.917], [3.232, 10.076, 23.491], [7.19, 4.826, 23.87], [0.828, 4.879, 20.244], [9.634, 8.328, 23.914], [7.232, 10.079, 21.911], [6.204, 1.361, 20.2], [0.568, 1.326, 22.384], [9.312, 6.726, 18.604], [5.825, 4.825, 22.392], [4.488, 9.962, 18.42], [3.235, 3.075, 23.488], [1.937, 4.831, 23.867], [7.254, 2.781, 13.279], [7.238, 6.57, 21.909], [9.04, 0.324, 19.387], [7.271, 9.975, 19.75], [4.708, 3.076, 22.098], [4.707, 10.078, 22.106], [9.959, 6.579, 22.101], [1.936, 1.326, 23.857], [9.633, 4.831, 23.917], [2.733, 9.753, 19.645], [6.255, 6.302, 18.381], [8.488, 6.576, 23.494], [5.823, 1.328, 22.395], [9.631, 1.322, 23.912], [8.486, 3.077, 23.499], [3.336, 1.248, 19.788], [1.983, 3.08, 21.904], [2.235, 3.072, 19.774], [5.366, 8.071, 17.936], [7.238, 3.076, 21.912], [1.001, 3.307, 18.203], [9.959, 3.08, 22.108], [0.798, 1.498, 20.095], [4.909, 4.814, 18.614], [9.953, 10.076, 22.096], [7.192, 8.326, 23.862], [10.01, 4.834, 18.59], [1.983, 10.073, 21.904], [1.987, 6.575, 21.904], [7.392, 3.228, 19.843], [7.642, 6.831, 19.838], [4.377, 1.33, 23.916], [6.685, 1.279, 15.939], [3.235, 6.575, 23.492], [3.564, 7.889, 19.382], [4.948, 1.474, 18.449], [2.148, 6.543, 19.816], [6.788, 0.671, 17.761], [3.366, 4.923, 19.925], [8.181, 2.633, 15.659], [0.574, 4.83, 22.39], [1.231, 1.326, 16.655], [1.94, 8.328, 23.861], [8.511, 4.895, 20.032], [8.631, 8.483, 20.397], [8.486, 10.075, 23.493], [7.189, 1.33, 23.872], [10.268, 1.53, 18.358], [6.022, 8.311, 20.298], [4.379, 4.822, 23.911], [0.572, 8.329, 22.386], [5.821, 8.327, 22.392], [8.942, 2.963, 18.528], [6.175, 3.266, 18.227], [5.985, 4.674, 20.335], [1.094, 8.347, 20.184], [4.8, 1.725, 16.321], [4.195, 5.35, 13.564], [8.577, 4.413, 15.513], [3.973, 6.153, 17.278], [3.642, 3.15, 18.159], [9.929, 8.731, 18.686], [9.898, 10.242, 17.0], [1.344, 9.632, 15.106], [9.595, 4.081, 14.09], [2.667, 4.595, 13.781], [9.837, 2.095, 12.16], [6.126, 5.997, 13.542], [3.917, 9.562, 14.604], [9.389, 0.757, 14.108], [1.459, 5.272, 12.74], [9.686, 4.954, 16.657], [2.676, 2.903, 14.002], [6.91, 3.221, 11.633], [5.242, 8.674, 10.967], [1.462, 6.307, 17.829], [8.999, 2.483, 13.71], [2.272, 4.9, 15.622], [5.841, 1.607, 9.115], [2.746, 2.711, 16.112]]}, "structure_after_r2SCAN": {"cell_angstrom": [10.5, 10.5, 29.0], "elements": "O Si Si O O Si Si O O Si O O O O O O Si Si O O O O O Si O O O O O Si O O Si Si Si O O O O O Si O Si O O Si O Si O O O O O O Si Si Si O Si O Si O O O O O Si Si Si O O O O O Hf O O O O O Hf O Hf O Hf O O O O Hf O O O O O Hf O Hf Hf O Hf O O Hf Hf O O O O Hf O O Hf O O Hf Hf O Hf Hf O Hf Hf O O O Hf O O O O Hf O Hf O O Hf Hf O O O O O O Ge O O Ho O O O Ge O Ho O O O O O Ge Ho O Ge O O Ho", "tags": "1000100101101101111100110000111110100111001011001001100111001011001001112222122121212212112222211222212112121122122112121111112121122112221111111111111111111111111111", "positions_angstrom": [[1.855, 6.15, 10.186], [0.858, 0.258, 6.47], [0.683, 7.931, 6.122], [0.767, 7.976, 7.752], [9.026, 9.927, 11.959], [5.648, 7.048, 6.376], [1.409, 3.101, 6.535], [3.169, 7.585, 15.141], [6.904, 7.275, 5.324], [1.622, 9.007, 11.656], [0.338, 8.025, 11.83], [8.52, 2.298, 7.997], [4.761, 0.223, 11.242], [5.35, 2.848, 11.442], [2.857, 6.079, 7.842], [2.017, 9.056, 10.073], [1.657, 10.498, 16.194], [4.843, 1.587, 10.449], [8.401, 7.396, 11.258], [4.371, 6.937, 9.974], [10.346, 3.455, 6.277], [1.143, 9.414, 5.588], [2.864, 8.543, 12.612], [9.487, 8.625, 11.116], [4.306, 6.373, 5.72], [8.108, 4.556, 6.776], [7.948, 8.412, 7.409], [8.141, 2.042, 5.524], [1.095, 10.441, 12.208], [7.312, 2.417, 9.088], [10.062, 5.308, 11.106], [6.998, 10.48, 14.318], [3.252, 6.398, 16.235], [8.178, 8.204, 5.788], [5.978, 9.266, 14.278], [1.36, 10.481, 7.993], [1.685, 6.778, 5.594], [7.784, 5.619, 15.027], [6.491, 9.275, 9.412], [2.451, 9.935, 17.552], [8.206, 0.493, 6.078], [6.148, 6.028, 7.525], [10.109, 0.515, 12.529], [6.993, 0.261, 7.173], [6.121, 8.353, 12.926], [3.105, 8.887, 14.205], [1.627, 2.932, 8.122], [8.802, 3.104, 6.601], [9.959, 9.144, 9.645], [5.395, 8.51, 7.106], [6.852, 3.969, 9.027], [7.993, 2.34, 10.568], [6.184, 8.295, 15.558], [9.749, 0.4, 6.592], [2.838, 5.842, 6.248], [2.515, 3.17, 9.478], [8.624, 5.848, 10.716], [7.463, 5.022, 11.62], [6.639, 9.308, 7.841], [1.596, 1.596, 5.902], [1.172, 5.087, 11.189], [2.412, 4.269, 5.962], [8.084, 8.932, 17.805], [3.362, 1.86, 9.842], [9.667, 7.594, 5.598], [8.064, 9.692, 5.083], [3.28, 5.954, 9.388], [0.899, 9.18, 8.843], [7.376, 5.182, 8.093], [8.386, 5.929, 9.128], [1.481, 3.589, 10.66], [3.63, 4.356, 9.454], [5.586, 6.863, 21.723], [5.256, 8.612, 23.534], [4.108, 10.363, 23.108], [8.065, 5.113, 23.488], [1.674, 5.151, 19.858], [10.509, 8.616, 23.531], [8.108, 10.366, 21.528], [7.059, 1.651, 19.812], [1.444, 1.613, 22.001], [10.125, 7.033, 18.191], [6.701, 5.112, 22.009], [5.303, 10.247, 18.053], [4.111, 3.362, 23.105], [2.813, 5.118, 23.484], [7.576, 2.772, 13.307], [8.114, 6.857, 21.526], [9.857, 0.633, 19.062], [8.099, 10.272, 19.36], [5.584, 3.363, 21.715], [5.582, 10.366, 21.723], [10.835, 6.866, 21.718], [2.811, 1.613, 23.474], [10.508, 5.118, 23.534], [3.571, 10.051, 19.268], [7.045, 6.602, 18.005], [9.364, 6.863, 23.111], [6.699, 1.615, 22.013], [10.506, 1.609, 23.529], [9.362, 3.364, 23.116], [4.183, 1.531, 19.417], [2.858, 3.367, 21.522], [3.073, 3.352, 19.388], [6.176, 8.366, 17.578], [8.114, 3.364, 21.53], [1.858, 3.561, 17.794], [10.834, 3.367, 21.726], [1.645, 1.778, 19.721], [5.747, 5.083, 18.238], [10.828, 10.363, 21.713], [8.067, 8.613, 23.48], [10.864, 5.148, 18.172], [2.858, 10.36, 21.521], [2.863, 6.862, 21.521], [8.246, 3.521, 19.459], [8.466, 7.104, 19.438], [5.253, 1.618, 23.534], [7.436, 1.486, 15.47], [4.11, 6.862, 23.109], [4.398, 8.162, 18.982], [5.797, 1.756, 18.058], [3.009, 6.811, 19.456], [7.585, 0.932, 17.324], [4.22, 5.196, 19.567], [8.906, 2.949, 15.453], [1.449, 5.117, 22.007], [1.967, 1.567, 16.214], [2.815, 8.615, 23.478], [9.367, 5.199, 19.619], [9.448, 8.76, 20.016], [9.362, 10.362, 23.11], [8.065, 1.617, 23.489], [11.08, 1.807, 17.996], [6.853, 8.605, 19.917], [5.255, 5.109, 23.528], [1.448, 8.617, 22.003], [6.696, 8.614, 22.009], [9.806, 3.269, 18.177], [7.021, 3.549, 17.862], [6.858, 4.98, 19.951], [1.948, 8.623, 19.82], [5.582, 1.985, 15.952], [4.735, 5.599, 13.226], [9.225, 4.724, 15.216], [4.725, 6.343, 16.911], [4.483, 3.422, 17.802], [10.772, 9.012, 18.389], [10.648, 10.508, 16.734], [1.87, 9.734, 14.811], [9.976, 4.324, 13.646], [3.251, 4.765, 13.487], [10.074, 2.052, 11.998], [6.651, 6.307, 13.416], [4.424, 9.788, 14.332], [9.67, 0.925, 14.084], [1.843, 5.356, 12.654], [10.472, 5.234, 16.23], [3.379, 3.079, 13.704], [7.014, 3.212, 11.706], [5.158, 8.704, 10.896], [2.219, 6.513, 17.514], [9.417, 2.676, 13.533], [2.98, 5.061, 15.341], [5.926, 1.587, 9.192], [3.534, 2.918, 15.8]]}, "notes_on_the_results": {"known_limit": "Where our DFT code holds a lanthanide's 4f shell in the core, it uses pslibrary's PAW files with an added f projector. That projector was set by agreement with VASP, so a repeat in VASP isn't wholly independent. "}, "run_times": ["melt and quench of 2 cells with the learned potential PET-MAD, 64 runs (166 atoms): 2,345 to 5,804 s each on 4 vCPUs (AMD EPYC, Intel Xeon).", "r²SCAN relaxation in our DFT code, 127 runs (166 atoms): 104 to 1,293 s each on 16 vCPUs (AMD EPYC, Intel Xeon).", "HSE06 single point in our DFT code, 4 runs (166 atoms): 643 to 992 s each on 16 vCPUs (AMD EPYC)."]}